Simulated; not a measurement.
{"property": "capture of carriers at a defect's level", "host": "α-quartz SiO₂", "formula": "SiO2", "space_group": "P3_221", "defect": "As on a site of Si next to F on a site of O", "symbol": "As_Si–F_O", "level": "(-1/-2)", "method": "Every value is calculated by DFT, and not measured, in our plane-wave PAW DFT code. Each is under its method's name: the screened hybrid HSE06; DD-r²SCAN, which is r²SCAN with a share of 1/ε∞ = 0.417 of unscreened exact exchange; the middle-range hybrid HISS; or plain r²SCAN, whose gap is too narrow. The cell has 144 sites, on r²SCAN's lattice, with one mean-value k-point and smooth cutoffs centred on 510 eV (HSE06 and HISS) and 570 eV (DD-r²SCAN and r²SCAN). Each charge's start came from a search of many sites, shapes and spins in r²SCAN and HSE06, on an earlier build. HSE06 relaxed those starts. To find two states that a downhill path joins, one charge's structure is then given the other charge and relaxed. Each method relaxed both states at those spins, and followed each along the line through the minima, with closed shells kept unpolarised. Lower electronic states were searched for at both minima's structures, and not at the other points. The points take a looser SCF tolerance than the default, which moved a test's energy by under 0.2 meV. Where the carrier leaves its orbital on the defect, the difference of the two curves is extended as a straight line. Levels have Kumagai and Oba's correction (Phys. Rev. B 89, 195205), and count from that method's own band edges. The ions beyond the cell are added, as a second vibration that a point charge displaces, to the relaxation energies, Huang–Rhys factors, light, barriers and cross-sections. Cross-sections follow Alkauskas, Yan and Van de Walle (Phys. Rev. B 90, 075202), on each method's anharmonic curves. All take HSE06's electron–phonon coupling with the bands within 26 meV of the edge, uncorrected for the cell's charge, and a point charge's Sommerfeld factor at HSE06's harmonic mean mass. That analysis is by our own code. There is no spin–orbit coupling, dispersion term, vibrational entropy or narrowing of the gap by vibrations.", "lab_check": {"result": "This kind missed most of the marks that were set before it was compared with measurements. Only its levels passed. The figures are HSE06's, mostly for Si, Ge and GaN, and no gate oxide or silicon nitride was checked.", "levels": "Passed in HSE06 and DD-r²SCAN, and missed in the other two. 55 of 57 were found, and missed by 0.13 eV on average (10% of the gap), and by up to 0.67. DD-r²SCAN's missed by 0.13, HISS's by 0.18 and r²SCAN's by 0.28. Differences within a host missed by 0.14 eV, which is 90% of their mean size, though those over 0.2 eV had the right sign in 93% of pairs. The only three in oxides (Ga₂O₃ and ZnO) were all about 0.4 eV too shallow (34 to 71% of their depth). HSE06's gaps of GaN and AlN are 8% too narrow, and the other hybrids' 5 to 16% too wide. Oxides' gaps may be further off.", "relaxation_energies": "Missed. 20 were too large by 0.17 eV on average (53% of the measured mean), as an offset and not a factor, and the other hybrids' were larger still. In GaN about 0.07 eV of that comes from how the measured ones are defined. Changes within a host were good to 28%, and those over 0.1 eV had the right sign in 96% of pairs. Ten phonon energies were 37% too low, largely as they leave out the ions beyond the cell.", "light": "Missed. All 16 energies were too low, by 0.45 eV on average (17%; DD-r²SCAN's missed by 12% and HISS's by 11%) and by up to 1.3 in ZnO, though changes over 0.2 eV within a host all had the right sign. Ten widths in GaN were within 11% on average, but their order was unreliable.", "cross_sections": "Missed badly. 30 of 44 got a value. The 16 that release under three times their relaxation energy were off by a median factor of 10, and by up to 10⁵. The other 14 were off by a median factor of about 6,000, and by up to 10¹⁰ or more, nearly all too low, as were all 7 at attractive centres.", "barriers": "Missed. The cross-sections' own had a value for only 11, which missed by 0.02 eV on average, or as much as their size. Of the 16 classical barriers on the curves, 8 were under 0.1 eV, and the rest were 0.12 to 2.3 eV. So a high barrier or a small cross-section here doesn't show that the real capture is slow."}, "known_error": "A random sample, of 69 levels of 25 defects, was repeated in HSE06 in a cell about twice as large, at one k-point. In gaps over 2 eV the levels moved by 0.3% of the gap on average, the relaxation energies by 1.5% of their mean and the barriers by 5% of theirs. In narrower gaps those were 1.3%, 7% and 27%, the last mostly in a few cases. Cross-sections typically moved under twofold, but at worst by over 10⁵ (in Ge). By the later, fuller set of those repeats, about one in nine distances between the minima, and one in seven Huang–Rhys factors, moved by 10% or more. Searching 26 crossings in all coordinates changed their barriers by about 20% of their mean, and lowered 5 by over 0.1 eV. In a small cell, VASP's HSE06 repeated 172 sums of the two relaxation energies to 0.3% of their mean in the wider gaps, and to 0.5% in the narrower. In one more it ended in another electronic state, and was 55% higher. A barrier that rests on an extended curve is rough. Searching 61 defects again, with three times the random moves, found a lower state at 7 of their 183 stable charges (4%).", "definitions": "Q is the mass-weighted distance along the straight line from the higher charge's minimum (x = 0) to the lower's (x = 1). A charge's relaxation energy is its energy at the other's structure above its own minimum. Its phonon energy is from the cell's curvature along Q about that minimum, and its Huang–Rhys factor counts the phonons in its relaxation. A barrier on the curves is the least classical energy at which the two states meet, with the carrier at its band's edge. Tunnelling or a crossing off the line can make a real activation energy far lower, and a repulsive centre's field adds to it. Marcus's is (released − λ)²/4λ, for the mean relaxation energy λ, where the two are within twofold. A capture is inverted if it releases more than the final charge's relaxation energy. Light's energies are vertical ones, between the level and that band's edge. They're given where they lie in the gap and both charges keep the carrier on the defect, and don't show that it glows. A width is at half height, for a Gaussian. It takes one vibration along the line for all those in the cell, and so is narrower than they would give wherever soft and stiff ones both take part. A cross-section is for direct capture by many phonons alone, into one final structure, and is the coefficient over √(3kT/m), with the density-of-states mass. It leaves out capture through excited or hydrogen-like states, other vibrations, Auger capture and light, so a real one can be far larger. The carrier is taken to be in its band, though many oxides trap holes by themselves. A host's atom between the sites, with an empty site beside it, has sometimes just swung aside by about 1 Å, with its bonds whole. A small v is a vacancy.", "notes_with_values_in_HSE06_unless_they_name_another_method": ["Some of these results are doubtful; see the notes after them."], "band_gap_eV": {"HSE06": 7.82, "DD-r²SCAN": 10.58, "HISS": 8.97, "r²SCAN": 6.61}, "level_above_valence_band_eV": {"HSE06": 6.99, "DD-r²SCAN": 9.07, "HISS": 7.88, "r²SCAN": 6.15}, "distance_between_the_minima_u½Å": {"HSE06": 13.31, "DD-r²SCAN": 13.51, "HISS": 13.58, "r²SCAN": 13.49}, "longest_move_of_an_atom_Å": {"HSE06": 1.4, "DD-r²SCAN": 1.38, "HISS": 1.39, "r²SCAN": 1.44}, "part_of_each_relaxation_energy_from_ions_beyond_the_cell_eV": 0.33, "states": [{"charge": -1, "net_spin_μB": 1, "structure_in_HSE06": "One O lies between the sites, with 1 Si at 1.57 Å and 1 As at 1.90 Å. One As lies 0.96 Å from a 4-fold site of Si, with 3 O at 1.82 to 2.04 Å. One F lies 0.36 Å from a 2-fold site of O, with 1 Si at 1.57 Å. A 2-fold site of O is empty, 1.12 Å from the O, 1.20 Å from the As and 2.98 Å from the F.", "relaxation_energy_eV": {"HSE06": 2.02, "DD-r²SCAN": 2.25, "HISS": 2.19, "r²SCAN": 2.02}, "phonon_energy_meV": {"HSE06": 23, "DD-r²SCAN": 23, "HISS": 23, "r²SCAN": 24}, "Huang_Rhys_factor": {"HSE06": 75.0, "DD-r²SCAN": 85.0, "HISS": 83.0, "r²SCAN": 74.0}}, {"charge": -2, "net_spin_μB": 0, "structure_in_HSE06": "One O lies between the sites, with 2 Si at 1.66 to 1.77 Å. One As lies 0.67 Å from a 4-fold site of Si, with 2 O at 1.84 to 1.86 Å and 1 Si at 2.54 Å. One F lies 0.93 Å from a 2-fold site of O, with 1 Si at 1.57 Å. A 2-fold site of O is empty, 1.57 Å from the O, 1.23 Å from the As and 3.05 Å from the F. Of the host's other atoms, these have drawn together: Si–Si from 3.06 to 2.56 Å.", "relaxation_energy_eV": {"HSE06": 2.18, "DD-r²SCAN": 2.09, "HISS": 2.17, "r²SCAN": 1.96}, "phonon_energy_meV": {"HSE06": 36, "DD-r²SCAN": 36, "HISS": 36, "r²SCAN": 36}, "Huang_Rhys_factor": {"HSE06": 54.0, "DD-r²SCAN": 51.0, "HISS": 54.0, "r²SCAN": 49.0}}], "electron_capture": {"reaction": "As_Si–F_O(-1) + e⁻ → As_Si–F_O(-2)", "centre": "repulsive", "energy_released_eV": {"HSE06": 0.83, "DD-r²SCAN": 1.51, "HISS": 1.09, "r²SCAN": 0.46}, "Marcus's_barrier_eV": {"HSE06": 0.19, "DD-r²SCAN": 0.05, "HISS": 0.14, "r²SCAN": 0.29}, "absorbed_light_that_frees_the_carrier_eV": {"HSE06": 2.85, "DD-r²SCAN": 3.76, "HISS": 3.28, "r²SCAN": 2.48}, "doubts_on_the_cross_section": "A point charge overstates the repulsion of so heavy or weakly screened a carrier.", "direct_multiphonon_cross_section_at_300_K_cm²": {"HSE06": "under 1e-24", "DD-r²SCAN": 1.8e-21, "HISS": "under 1e-24", "r²SCAN": "under 1e-24"}, "in_HSE06": {"coupling_eV_per_u½Å": 0.021, "coupling_taken_at": "As_Si–F_O(-2)", "Sommerfeld_factor_at_300_K": 3.5e-05}}, "hole_capture": {"reaction": "As_Si–F_O(-2) + h⁺ → As_Si–F_O(-1)", "centre": "attractive", "energy_released_eV": {"HSE06": 6.99, "DD-r²SCAN": 9.07, "HISS": 7.88, "r²SCAN": 6.15}, "barrier_on_the_curves_eV": {"HSE06": "over 2.5", "DD-r²SCAN": "over 2.5", "HISS": "over 2.5", "r²SCAN": "over 2.5"}, "Marcus's_barrier_eV": {"HSE06": "over 2.5", "DD-r²SCAN": "over 2.5", "HISS": "over 2.5", "r²SCAN": 2.16}, "emitted_light_eV": {"HSE06": 4.97, "DD-r²SCAN": 6.82, "HISS": 5.69, "r²SCAN": 4.12}, "its_width_at_0_K_eV": {"HSE06": 0.55, "DD-r²SCAN": 0.55, "HISS": 0.55, "r²SCAN": 0.54}, "doubts_on_the_cross_section": "In HSE06 the capture releases over three times its relaxation energy, where one vibration gives far too little, and other routes usually take over. An attractive centre often captures much faster through its hydrogen-like states.", "direct_multiphonon_cross_section_at_300_K_cm²": {"HSE06": "under 1e-24", "DD-r²SCAN": "under 1e-24", "HISS": "under 1e-24", "r²SCAN": "under 1e-24"}, "in_HSE06": {"coupling_eV_per_u½Å": 0.017, "coupling_taken_at": "As_Si–F_O(-1)", "Sommerfeld_factor_at_300_K": 130.0}}, "agreement_between_methods": {"the_level_lies": {"in the gap's upper half": "HSE06, DD-r²SCAN, HISS and r²SCAN"}, "the_lower_barrier_on_the_curves_is": {"the electron's": "HSE06, DD-r²SCAN, HISS and r²SCAN"}, "the_electron's_capture_is": {"not inverted": "HSE06, DD-r²SCAN, HISS and r²SCAN"}, "the_hole's_capture_is": {"inverted": "HSE06, DD-r²SCAN, HISS and r²SCAN"}, "range_of_λ_among_the_hybrids_as_percent_of_its_mean": 4}, "atoms_in_HSE06": {"orbital_that_takes_the_carrier": "By Löwdin's projections at x = 0.5 and one k-point, which can make like atoms differ, it has 77% on As1 (mostly p) and 6% on O1 (mostly p), and 1% on the half of the atoms that is furthest from the defect.", "bonds_and_near_distances_that_change_most_Å_from_-1_to_-2": ["Si4–O3 3.048 → 1.772", "O3–As1 2.042 → 2.680", "Si3–As1 2.953 → 2.542", "Si3–Si4 2.896 → 2.564", "Si4–O6 1.622 → 1.746", "Si3–O5 1.634 → 1.723"], "columns": "atom | place at x = 0, in Å from the defect's middle | move to x = 1, in Å | moments at x = 0 and 1, in μB | Bader charges likewise", "nearest_atoms": ["O1 | -1.04 -0.51 0.07 | 0.79 -0.45 1.06 | 0.07 0.00 | -1.51 -1.50", "F1 | 0.39 1.73 -1.10 | 0.22 0.30 -0.46 | 0.02 0.00 | -0.88 -0.89", "Si1 | -0.67 2.11 -2.20 | -0.03 0.10 -0.21 | 0.00 0.00 | 3.36 3.35", "Si2 | -1.95 -0.23 1.32 | 0.28 -0.16 0.21 | 0.01 0.00 | 3.33 3.33", "O2 | 0.85 -1.05 -1.56 | 0.08 -0.02 0.30 | 0.05 0.00 | -1.48 -1.50", "O3 | 2.78 -0.10 0.05 | 0.87 -0.01 -0.41 | 0.07 0.00 | -1.53 -1.65", "O4 | -3.27 0.47 0.72 | 0.68 -0.30 -0.41 | 0.00 0.00 | -1.67 -1.68", "Si3 | 3.52 -0.33 1.42 | -0.17 -0.06 -0.17 | 0.01 0.00 | 3.32 3.14", "O5 | 5.11 -0.45 1.04 | -0.04 -0.05 0.30 | 0.00 0.00 | -1.68 -1.66", "Si4 | 5.80 0.02 -0.34 | -0.38 -0.09 0.10 | 0.00 0.00 | 3.34 3.33", "O6 | 7.35 0.20 0.09 | -0.25 -0.04 0.06 | 0.00 0.00 | -1.67 -1.66"]}, "curves_in_HSE06": {"columns": "x | Q in u½Å | the cell's energy in eV above its own minimum, of As_Si–F_O(-1) | of As_Si–F_O(-2). Brackets mark a point that the curve leaves out, as one charge's electrons are changing their state there or before it, and a dash one that wasn't obtained.", "points": ["-0.43 | -5.67 | 2.600 | 4.412", "-0.32 | -4.21 | 1.404 | 3.305", "-0.21 | -2.82 | 0.613 | 2.547", "-0.12 | -1.55 | 0.176 | 2.094", "0.00 | 0.00 | 0.000 | 1.846", "0.10 | 1.33 | 0.110 | 1.857", "0.20 | 2.66 | 0.387 | 2.011", "0.30 | 3.99 | 0.734 | 2.211", "0.40 | 5.32 | 1.051 | 2.334", "0.50 | 6.66 | 1.256 | 2.262", "0.60 | 7.99 | 1.313 | 1.935", "0.70 | 9.32 | 1.256 | 1.390", "0.80 | 10.65 | 1.192 | 0.758", "0.90 | 11.98 | 1.276 | 0.225", "1.00 | 13.31 | 1.684 | 0.000", "1.08 | 14.41 | 2.394 | 0.199", "1.14 | 15.18 | 3.167 | 0.627", "1.20 | 16.01 | 4.325 | 1.431", "1.26 | 16.82 | 5.852 | 2.639"]}, "host_crystal": {"primitive_cell_Å": ["4.9192 0.0000 0.0000", "-2.4596 4.2602 0.0000", "0.0000 0.0000 5.4160"], "supercell_matrix": [[-2, 1, 0], [-2, -3, 0], [2, 1, 2]], "nearest_image_Å": 13, "means_over_directions_in_r²SCAN": {"optical_permittivity": 2.4, "static_permittivity": 4.5, "mean_longitudinal_optical_phonon_meV": 124}, "masses_of_one_band_and_valley_in_HSE06": {"electron": {"density_of_states": 0.49, "harmonic_mean": 0.49}, "hole": {"density_of_states": 4.2, "harmonic_mean": 3.0}}}, "notes_on_the_results": {"notes_with_values_in_HSE06_unless_they_name_another_method": ["As_Si–F_O(-1) is never the lowest charge (a negative U), by at least 0.54 eV: 0 and -2 are equal at 6.97 eV from the valence band's edge.", "This As_Si–F_O(-2) lies 0.56 eV above the lowest that was found at that charge, and so is metastable. The level between the two charges' lowest states is at 6.43 eV from the valence band's edge.", "In HSE06, DD-r²SCAN, HISS and r²SCAN a curve has a hump between the minima, so the straight line is a poor path, and its barriers, phonon energies and cross-sections may be far off.", "A level that involves a strongly relaxed state can depend on the cell. "]}, "run_times": ["HSE06 relaxation and search for lower electronic states in our DFT code, 4 runs (144 atoms): 25 to 29 s each on one H100.", "HSE06 in our DFT code: both charges' relaxations, the points of both curves, and the searches for lower electronic states (144 atoms): 168 s on one H100.", "HSE06 relaxation of the perfect supercell, and band edges in the primitive cell, in our DFT code (144 atoms): 15 s on one H200.", "HSE06 electron–phonon couplings with the band edges in our DFT code (144 atoms): 144 s on one H100.", "DD-r²SCAN in our DFT code: both charges' relaxations, the points of both curves, and the searches for lower electronic states (144 atoms): 374 s on one H100.", "DD-r²SCAN relaxation of the perfect supercell, and band edges in the primitive cell, in our DFT code (144 atoms): 16 s on one H200.", "HISS in our DFT code: both charges' relaxations, the points of both curves, and the searches for lower electronic states (144 atoms): 256 s on one H100.", "HISS relaxation of the perfect supercell, and band edges in the primitive cell, in our DFT code (144 atoms): 24 s on one H200.", "r²SCAN in our DFT code: both charges' relaxations, the points of both curves, and the searches for lower electronic states (144 atoms): 855 s on 32 vCPUs (AMD EPYC 9755).", "r²SCAN relaxation of the perfect supercell, and band edges in the primitive cell, in our DFT code (144 atoms): 10 s on 32 vCPUs (AMD EPYC)."]}